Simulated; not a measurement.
{"formula": "Y2Cu2Al", "space_group": "P4/mbm", "property": "plasma frequency and Fermi velocity", "method": {"name": "r²SCAN", "program": "Our DFT code and BoltzTraP2 26.3.1", "known_error": "In our tests on 28 metals, its plasma frequencies missed the measured ones by 13% in the median and were mostly too high, most of all in the magnets Fe and FeSn, at 1.7 and 2.6 times the measured."}, "notes": ["BoltzTraP2 interpolated the bands from 672 irreducible k-points. The sums over the Fermi surface are at 300 K, without spin–orbit coupling. The plasma frequency is Drude's, unscreened. All electrons are taken to have one mean free path λ, which isn't calculated. Correlations that make electrons heavier are left out."], "structure": {"cell": {"a": 7.289, "c": 3.789}, "sites": [["Y", "4g", 0.1771, 0.6771, 0], ["Cu", "4h", 0.378, 0.878, 0.5], ["Al", "2b", 0, 0, 0.5]], "relaxed_in": "r²SCAN", "starting_structure": "a calculated one from the Open Quantum Materials Database"}, "values": {"plasma_frequency_eV": 4.06, "rms_fermi_velocity_1e5_m_per_s": 4.09, "resistivity_times_mean_free_path_1e-16_ohm_m2": 13.1, "lowest_plasma_frequency_eV": 3.59, "highest_plasma_frequency_eV": 4.86, "resistivity_times_mean_free_path_along_best_axis_1e-16_ohm_m2": 9.32, "resistivity_times_mean_free_path_along_worst_axis_1e-16_ohm_m2": 16.4}, "ground_state": {"method": "r²SCAN", "program": "our DFT code", "energy_above_hull_meV_per_atom": 37, "magnetic_order": "none"}, "repeats": [{"of": "a sum over the Fermi surface", "report": ["Fermi surface at 300 K, on the structure that our DFT code relaxed, by BoltzTraP2 on VASP's bands in r²SCAN without spin–orbit coupling.", "The plasma frequency is 3.69 eV in the ab plane and 4.89 along c, with a root mean square of 4.13. The root-mean-square velocity is 4.16 × 10⁵ m/s. On its own k-mesh and at 300 K, this sum has 0.76 states per eV and atom at the Fermi level.", "With one mean free path for all electrons, the resistivity times that path is 16.0 × 10⁻¹⁶ Ω m² in the ab plane and 9.30 along c, with a harmonic mean of 12.9.", "Each run chooses its own uniform k-mesh, which here has 21,384 points, so part of any difference from another run may be the mesh's."], "run_times": {"this_calculation": ["BoltzTraP2, band interpolation and Boltzmann transport, 5 runs (10 atoms, 9 bands): from 3 s (48 irreducible k-points) to 20 s (1,700 irreducible k-points) on 4 vCPUs (AMD EPYC), summing to 43 s."]}}], "notes_on_the_results": {"notes": ["The plasma frequency is 3.59 eV in the ab plane and 4.86 along c, with a root mean square of 4.06. On their own k-mesh, these sums have 0.76 states per eV and atom at the Fermi level.", "The resistivity times λ is 16.4 × 10⁻¹⁶ Ω m² in the ab plane and 9.32 along c, with a harmonic mean of 13.1.", "The remaining notes are on the crystal's structure and ground state.", "Another structure of this formula, one from Alexandria in space group Immm, lies 25 meV per atom below the crystal."]}, "run_times": {"this_property": ["Our DFT code, r²SCAN single point with band energies (10 atoms, 216 k-points, bands at 48 k-points): 19 s on 4 vCPUs (Intel Xeon).", "Our DFT code, r²SCAN single point with band energies, 6 runs (10 atoms, 216 k-points): from 8 s (bands at 270 k-points) to 15 s (bands at 672 k-points) on 16 vCPUs (AMD EPYC), summing to 71 s.", "BoltzTraP2, band interpolation and Boltzmann transport, 4 runs (10 atoms, 9 bands): from 3 s (48 irreducible k-points) to 8 s (672 irreducible k-points) on 4 vCPUs (AMD EPYC), summing to 21 s.", "Together these used 22 vCPU-minutes."]}}